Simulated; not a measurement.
{"formula": "CdZnTe2", "space_group": "P3m1", "property": "quasiparticle band gap", "method": {"name": "G₀W₀ from r²SCAN, without phonons or spin–orbit coupling, but for the values that name the coupling", "program": "dft", "known_error": "In our tests on 16 semiconductors with heavy atoms, none an oxide, G₀W₀ from r²SCAN missed the measured band gap by 0.2 eV on average without spin–orbit coupling, and by 0.13 with it."}, "notes": ["For the gap with spin–orbit coupling, each band edge is moved as the coupling moves it in r²SCAN.", "The DFT code gives the quasiparticle levels, and our own scripts extrapolate them in plane waves and k-points and interpolate them onto a denser mesh of k-points."], "structure": {"cell": {"a": 4.434, "c": 7.355}, "sites": [["Cd", "1a", 0, 0, 0], ["Zn", "1b", "1/3", "2/3", 0.4924], ["Te", "1a", 0, 0, 0.3819], ["Te", "1b", "1/3", "2/3", 0.8508]], "relaxed_in": "r²SCAN+rVV10", "starting_structure": "a calculated one from the Alexandria database"}, "values": {"band_gap_eV": 1.93, "gap_type": "direct", "valence_top_at": "Γ", "conduction_bottom_at": "Γ", "least_direct_gap_eV": 1.93, "numerical_error_eV": 0.06, "quasiparticle_weight_at_valence_top": 0.78, "quasiparticle_weight_at_conduction_bottom": 0.8, "gap_between_the_same_states_in_r²SCAN_eV": 1.28, "gap_between_the_same_states_with_bare_exchange_eV": 6.8, "band_gap_with_spin_orbit_eV": 1.66, "least_direct_gap_with_spin_orbit_eV": 1.66}, "ground_state": {"method": "r²SCAN+rVV10", "program": "dft", "energy_above_hull_meV_per_atom": 25, "band_gap_eV": 1.25, "band_gap_with_spin_orbit_eV": 0.98, "magnetic_order": "none"}, "notes_on_the_results": {"notes": ["G₀W₀ starts from r²SCAN without rVV10, whose gap on this structure is 1.28 eV.", "On 144 k-points, with the screening and the empty bands cut off at 100 eV, G₀W₀'s gap is an unconverged 1.89 eV. Extrapolating the mesh, from 64 and 144 points, changes that by +0.02 eV. Extrapolating the basis, by runs with harder PAW files and cutoffs of up to 260 eV on a coarser mesh, and by a remainder that is fitted to higher cutoffs in small cells, changes it by +0.02 eV. The numerical error is about ±0.06 eV, mostly from the basis.", "The remaining notes are on the crystal's structure and ground state.", "Another structure of this formula, one from the Materials Project in space group I-42d, lies 22 meV per atom below the crystal."]}, "run_times": {"this_property": ["G₀W₀@r²SCAN quasiparticle energies with their ground state, 5 runs (4 atoms): from 7 s (2×2×2 k-mesh, 316 bands, 100 eV screening cutoff) to 45 s (2×2×2 k-mesh, 1,228 bands, 260 eV screening cutoff) on 4 vCPUs (AMD EPYC), summing to 1.7 min.", "G₀W₀@r²SCAN quasiparticle energies with their ground state (4 atoms, 144 k-points, 316 bands, 100 eV screening cutoff): 22 s on 16 vCPUs (AMD EPYC).", "r²SCAN+rVV10 single point with band energies (4 atoms, 75 k-points, bands at 27 k-points): 7 s on 4 vCPUs (AMD EPYC).", "r²SCAN single point, 2 runs (4 atoms): 3 s (75 k-points) and 6 s (375 k-points) on 4 vCPUs (AMD EPYC).", "r²SCAN single point with band energies, 2 runs (4 atoms, 75 k-points): 4 s (bands at 7 k-points) and 7 s (bands at 68 k-points) on 4 vCPUs (AMD EPYC).", "r²SCAN+SOC single point with band energies (4 atoms, 75 k-points, with a search for the band edges over many further k-points): 6 s on 16 vCPUs (AMD EPYC).", "Together these used 16 vCPU-minutes."]}}